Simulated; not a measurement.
{"formula": "Ti3WB4", "space_group": "Pm", "property": "surface energy and work function", "of": {"face": "(0 0 1)", "terminations": ["Ti, with B at 0.89 Å, B at 1.25 Å, Ti at 2.12 Å and W at 2.99 Å beneath it as cut", "Ti, with B at 0.86 Å, B at 1.23 Å and W at 2.12 Å beneath it as cut"]}, "method": {"name": "r²SCAN on a slab", "program": "dft", "known_error": "In our r²SCAN tests, work functions were 0.2 eV too low on average and up to 0.7 (37 faces of 16 crystals), and five elements' mean surface energies within 21% of measurement; compounds' are untested."}, "notes": ["The surface stress is rough: in our test on one face of a metal, it went from 0.8 to 1.9 N/m with the mesh and the thickness.", "The cut breaks 43.4 Ti–B (2.34 to 2.38 Å), 36.2 Ti–Ti (2.86 to 3.26 Å) and 7.2 Ti–W (3.23 Å) bonds per nm², for the two new faces together.", "The slab's two sides differ, so its energy and stress are their means, and any pair of numbers is in the order of the terminations.", "The slab is bare and stoichiometric. A learned potential (PET-OMat) chose its cut and starting positions, from which r²SCAN relaxed it, with its middle held. A reconstruction may have been missed, and no other thickness was tried.", "The values leave out spin–orbit coupling."], "structure": {"cell": {"a": 4.536, "b": 3.045, "c": 6.019, "beta": 90.39}, "sites": [["Ti", "1a", 0, 0, 0], ["Ti", "1a", 0.26, 0, 0.4964], ["Ti", "1b", 0.5042, 0.5, 0.849], ["W", "1b", 0.7563, 0.5, 0.3516], ["B", "1a", 0.479, 0, 0.1434], ["B", "1a", 0.7754, 0, 0.6415], ["B", "1b", 0.2756, 0.5, 0.204], ["B", "1b", 0.9809, 0.5, 0.7019]], "relaxed_in": "r²SCAN", "starting_structure": "a guess, made by putting other elements into another crystal's structure, and relaxing or resizing it with learned potentials", "slab": {"atoms": 24, "thickness_A": 18.1, "surface_cell": {"a": 3.05, "b": 4.54, "gamma": 90.0}}}, "values": {"mean_surface_energy_J_per_m2": 3.96, "work_function_eV": [2.89, 2.52], "mean_tensile_surface_stress_averaged_over_directions_N_per_m": 1.3, "outer_atoms_move_out_from_slab_middle_A": [{"Ti": -0.12}, {"Ti": -0.19}]}, "ground_state": {"method": "r²SCAN", "program": "dft", "energy_above_hull_meV_per_atom": 0, "magnetic_order": "none"}, "notes_on_the_results": {"notes": ["Another cut of this face gives 3.87 J/m², as the mean of its two sides."]}, "run_times": {"this_property": ["The learned potential PET-OMat, first guess at the structure, which DFT may not use (8 atoms): 10 s on 4 vCPUs (AMD EPYC).", "The learned potential PET-OMat, screening and relaxations of candidate slabs, 3 runs (at most 112 atoms): from 44 s (1 face) to 2.4 min (15 faces) on 16 vCPUs (Intel Xeon), summing to 3.9 min.", "r²SCAN relaxation in a fixed cell, 5 runs (cell with vacuum): from 20 s (24 atoms, 72 k-points, 5 steps) to 2.0 min (48 atoms, 48 k-points, 7 steps) on 16 vCPUs, summing to 4.9 min.", "r²SCAN single point, 9 runs: from 10 s (8 atoms, 2,430 k-points) to 59 s (48 atoms, 108 k-points, cell with vacuum) on 16 vCPUs, summing to 4.6 min.", "Together these used 3.6 vCPU-hours.", "These runs were for 5 cuts of its faces together."]}}